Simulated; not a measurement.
{"formula": "CaSn2S3", "space_group": "I4/mmm", "property": "electronic permittivity and Born charges", "method": {"name": "HSE06 perturbation theory, with the ions held, on the structure from r²SCAN", "program": "dft", "known_error": "In our tests of HSE06 on 19 crystals without moments, the electronic permittivity was typically 2% from the measured one, and at worst 35% too low."}, "notes": ["The indices and the reflectance, at normal incidence, hold well below the gap and above the vibrations, and the polarisability is by Clausius and Mossotti's relation. A single permittivity is a mean over directions, and the single index and the reflectance follow from the mean electronic permittivity. The principal indices are listed lowest first, and the birefringence is their spread.", "Tensors have x along a and y in the plane of a and b, and a Born tensor is that of the atom at its site's listed position, with a row for each direction of the field. An element's sites are numbered in the structure's order.", "The values leave out spin–orbit coupling."], "caution": "Some of these results are doubtful; see the notes after them.", "values": {"electronic_permittivity": 15.6, "refractive_index": 3.95, "principal_refractive_indices": [3.273, 4.244, 4.244], "birefringence": 0.971, "reflectance_below_the_gap": 0.355, "electronic_polarisability_Å3_per_formula_unit": 28.8, "electronic_permittivity_tensor": [[18.0, 0, 0], [0, 18.0, 0], [0, 0, 10.7]], "born_charges_e": [{"site": "Ca", "mean": 2.15, "tensor": [[2.09, 0, 0], [0, 2.09, 0], [0, 0, 2.28]]}, {"site": "Sn", "mean": 5.03, "tensor": [[5.42, 0, 0], [0, 5.42, 0], [0, 0, 4.25]]}, {"site": "S1", "mean": -2.85, "tensor": [[-2.0, 0, 0], [0, -2.0, 0], [0, 0, -4.54]]}, {"site": "S2", "mean": -4.68, "tensor": [[-5.46, 0, 0], [0, -5.46, 0], [0, 0, -3.12]]}]}, "structure": {"cell": {"a": 4.086, "c": 17.423}, "sites": [["Ca", "2a", 0, 0, 0], ["Sn", "4e", 0, 0, 0.3358], ["S", "2b", 0, 0, 0.5], ["S", "4e", 0, 0, 0.1625]], "relaxed_in": "r²SCAN", "starting_structure": "a calculated one from the Alexandria database"}, "ground_state": {"method": "r²SCAN", "program": "dft", "energy_above_hull_meV_per_atom": 75, "magnetic_order": "none"}, "notes_on_the_results": {"notes": ["Those differ slightly, which adds to the error of any difference between the runs, and can by itself fail a check.", "The field's first k-mesh was too coarse, so HSE06's response is from a finer one.", "Where the gap without exact exchange is narrow or closed, as it is here, HSE06's electronic permittivity can be far off.", "The structure's stability wasn't tested in HSE06. In r²SCAN a vibration at Γ is imaginary, at 85i cm⁻¹.", "The remaining notes are on the crystal's structure and ground state.", "In r²SCAN, a gap as narrow as this crystal's is often half the real one, or less."]}, "run_times": {"this_property": ["HSE06 single point (6 atoms, 64 k-points): 12 s on 16 vCPUs (Intel Xeon).", "HSE06 DFPT permittivity and Born charges with their ground state (6 atoms, 64 k-points): 11 min on 16 vCPUs (Intel Xeon).", "HSE06 DFPT permittivity and Born charges with their ground state (6 atoms, 243 k-points, further k-points of its own for the field's response): 5.6 min on 32 vCPUs (Intel Xeon).", "Together these used 6.0 vCPU-hours."]}}